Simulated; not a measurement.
{"formula": "GdFeO3", "space_group": "Pnma", "property": "the optical frequencies, with the atoms that move in each", "method": {"name": "lattice dynamics at Γ, starting from the crystal as relaxed in r²SCANh", "program": "our DFT code", "run_in": "r²SCANh", "as_run": ["Our DFT code calculated the vibrations at Γ from displacements in r²SCANh, for the relaxed crystal, in its magnetic order and averaged over that order's domains. The force constants come from a coarser k-mesh than usual, on which soft polar vibrations come out too soft."], "in_general": "The harmonic frequencies at the zone centre of the primitive cell are calculated in the ground state's own method and magnetic order, for a metal or an insulator. They leave out the longitudinal shift, anharmonicity and the rest of the zone, so they can't show that a crystal is stable. Against 15 or more crystals' measurements, r²SCAN's and HSE06's highest frequency was typically 2 or 3% off, more if soft. Our DFT code gives the force constants, or VASP the forces on displaced atoms, from which our own scripts take them. The scripts impose the crystal's symmetry and the acoustic sum rule, and find the modes."}, "notes": ["Our DFT code calculated the vibrations at Γ from displacements in r²SCANh, for the relaxed crystal, in its magnetic order and averaged over that order's domains. The force constants come from a coarser k-mesh than usual, on which soft polar vibrations come out too soft."], "values": {"lowest_optical_vibration_at_Γ_in_cm⁻¹": 84, "highest_vibration_at_Γ_without_the_longitudinal_shift_in_cm⁻¹": 662}, "structure": {"cell": {"a": 5.601, "b": 7.652, "c": 5.333}, "sites": [["Gd", "4c", 0.0638, 0.25, 0.4835], ["Fe", "4a", 0, 0, 0], ["O", "4c", 0.4666, 0.25, 0.6021], ["O", "8d", 0.1988, 0.553, 0.6972]], "relaxed_in": "r²SCANh", "starting_structure": "a measured one from the Crystallography Open Database"}, "notes_on_the_results": {"notes": ["Optical vibrations at Γ in cm⁻¹, each with the element that has the largest share of its kinetic energy: 84 (85% Gd), 101 (80% Gd), 110 (98% Gd), 110 (80% Gd), 111 (97% Gd), 130 (97% Gd), 138 (91% Gd), 152 (89% Gd), 159 (99% Gd), 160 (48% Fe), 165 (62% Fe), 167 (59% Fe), 174 (36% Gd), 190 (55% Fe), 199 (95% Fe), 237 (54% O), 244 (63% O), 245 (62% Fe), 245 (95% O), 252 (90% O), 264 (69% Fe), 283 (60% Fe), 290 (99% O), 292 (65% O), 302 (64% Fe), 305 (85% Fe), 308 (78% Fe), 324 (97% O), 327 (73% O), 332 (100% O), 335 (85% O), 338 (57% O), 345 (84% O), 348 (63% Fe), 353 (96% O), 354 (99% O), 386 (82% O), 398 (98% O), 412 (100% O), 419 (100% O), 419 (85% O), 420 (100% O), 462 (100% O), 477 (99% O), 481 (100% O), 489 (96% O), 491 (98% O), 493 (98% O), 519 (98% O), 520 (98% O), 534 (98% O), 536 (100% O), 538 (83% O), 548 (98% O), 612 (98% O), 631 (100% O), 662 (100% O). In a polar crystal these are the transverse frequencies.", "Each element's frequency in cm⁻¹, if one of its atoms moved in every primitive cell, all in step, with the other atoms held, as a root mean square over sites and directions: Gd 146, Fe 266 and O 424. The root mean square of all the frequencies at Γ, with the three acoustic ones as zero, is 355 cm⁻¹."]}, "run_times": {"this_calculation": ["Our DFT code, r²SCANh finite-difference Γ-point phonons with their ground state (20 atoms, 24 k-points, spin-polarised): 1.7 h on 32 vCPUs (AMD EPYC)."]}}